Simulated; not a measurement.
{"formula": "La2ScInO6", "space_group": "P2_1/c", "property": "dielectric response", "method": {"name": "r²SCAN perturbation theory, at 0 K", "program": "dft", "known_error": "In our tests against measurements, in r²SCAN, electronic permittivities under 5, in transition metals' compounds, were typically 10% off (4 crystals), and static ones from 20 to 40 were 16% off (20, mostly measured at room temperature)."}, "notes": ["The indices and the reflectance, at normal incidence, hold well below the gap and above the vibrations, and the polarisability is by Clausius and Mossotti's relation. A single permittivity is a mean over directions, and the single index and the reflectance follow from the mean electronic permittivity. The principal indices are listed lowest first, and the birefringence is their spread.", "Tensors have x along a and y in the plane of a and b, and a Born tensor is that of the atom at its site's listed position, with a row for each direction of the field. An element's sites are numbered in the structure's order.", "The listed frequencies are harmonic, at Γ and transverse, with each degenerate set given once. Stability away from Γ wasn't calculated.", "The remaining notes are on the crystal's structure and ground state.", "The gap in r²SCAN is typically 20 to 30% too narrow, by our tests."], "values": {"static_permittivity": 26.6, "electronic_permittivity": 4.51, "ionic_permittivity": 22.1, "refractive_index": 2.12, "principal_refractive_indices": [2.1, 2.129, 2.14], "birefringence": 0.04, "reflectance_below_the_gap": 0.129, "electronic_polarisability_Å3_per_formula_unit": 17.6, "static_permittivity_tensor": [[26.8, 0, 0.2], [0, 25.0, 0], [0.2, 0, 28.1]], "electronic_permittivity_tensor": [[4.58, 0, 0.01], [0, 4.53, 0], [0.01, 0, 4.41]], "born_charges_e": [{"site": "La", "mean": 4.16, "tensor": [[4.38, -0.33, 0.03], [-0.13, 4.22, -0.01], [-0.01, -0.03, 3.89]]}, {"site": "Sc", "mean": 3.93, "tensor": [[3.97, -0.1, 0.08], [-0.15, 3.92, 0.18], [0.18, 0.09, 3.91]]}, {"site": "In", "mean": 3.44, "tensor": [[3.42, -0.1, -0.07], [-0.1, 3.46, -0.13], [-0.08, -0.07, 3.44]]}, {"site": "O1", "mean": -2.64, "tensor": [[-2.78, -0.4, 0.13], [-0.38, -2.29, -0.07], [0.14, -0.08, -2.87]]}, {"site": "O2", "mean": -2.61, "tensor": [[-2.55, 0.21, -0.07], [0.22, -2.91, 0.27], [-0.07, 0.32, -2.36]]}, {"site": "O3", "mean": -2.6, "tensor": [[-2.74, -0.21, -0.1], [-0.24, -2.71, 0.1], [-0.11, 0.17, -2.35]]}], "infrared_active_frequencies_cm-1": [85, 101, 105, 127, 135, 143, 148, 156, 159, 207, 217, 220, 222, 242, 249, 277, 297, 297, 305, 322, 324, 329, 336, 355, 381, 443, 468, 487, 495, 498, 506, 510, 526], "permittivity_that_each_adds": [0.0, 0.48, 0.52, 3.83, 0.25, 1.26, 2.61, 0.21, 1.7, 0.07, 0.82, 1.9, 1.24, 1.94, 0.09, 0.03, 0.04, 0.29, 0.04, 0.75, 0.05, 1.31, 1.33, 0.52, 0.15, 0.0, 0.06, 0.02, 0.22, 0.2, 0.01, 0.04, 0.14], "other_optical_frequencies_cm-1": [102, 108, 118, 122, 138, 147, 177, 199, 228, 262, 277, 302, 328, 353, 392, 393, 396, 437, 443, 450, 485, 588, 630, 643], "highest_polar_longitudinal_frequency_cm-1": 632}, "structure": {"cell": {"a": 5.706, "b": 5.872, "c": 9.969, "beta": 124.92}, "sites": [["La", "4e", 0.2638, 0.0488, 0.7507], ["Sc", "2a", 0, 0, 0], ["In", "2d", 0.5, 0, 0.5], ["O", "4e", 0.1403, 0.0385, 0.2457], ["O", "4e", 0.2536, 0.7056, 0.0574], ["O", "4e", 0.3504, 0.1971, 0.0545]], "relaxed_in": "r²SCAN", "starting_structure": "a calculated one from the Alexandria database"}, "ground_state": {"method": "r²SCAN", "program": "dft", "energy_above_hull_meV_per_atom": 0, "magnetic_order": "none"}, "notes_on_the_results": {"notes": ["Of the 22.1 that the ions add to the mean permittivity, 3.83 comes from the vibration at 127 cm⁻¹ (kinetic energy 50% O, 30% La and 10% In), 2.61 from that at 148 cm⁻¹ (39% La, 29% In and 25% O) and 1.94 from that at 242 cm⁻¹ (66% O and 30% In). The lowest vibration that adds 0.1 or more is at 101 cm⁻¹ (72% La and 17% In), and adds 0.48. The polar vibrations' mean frequency, weighted by what each adds and taken over inverse squares, is 170 cm⁻¹.", "The lowest optical vibration's kinetic energy is 78% La and 11% O, and the highest one's 100% O.", "The structure's symmetry forbids piezoelectricity."]}, "run_times": {"this_property": ["r²SCAN DFPT Γ-point phonons, permittivity and Born charges with their ground state (20 atoms, 36 k-points, further k-points of its own for the field's response): 56 s on 16 vCPUs (AMD EPYC)."]}}